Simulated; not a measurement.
{"formula": "SrAs", "space_group": "P-62m", "property": "Pockels effect", "method": {"name": "r²SCAN perturbation theory for χ⁽²⁾, the Raman tensors and the Born charges, and r²SCAN+rVV10 finite displacements for the vibrations at Γ, in a clamped cell at 0 K and at low optical frequency", "program": "The DFT code, with our own scripts for combining those by Veithen, Gonze and Ghosez's formula", "known_error": "In our tests on three crystals whose gaps in r²SCAN are under 1.5 eV, CdSe's r was 0.9 times the measured one, GaAs's 1.4 times, and CuCl's had the wrong sign."}, "notes": ["r is in Voigt's notation, with x along a and z along c. Symmetry gives the entries that aren't listed, and all change sign in the inverted crystal.", "Each largest value is over all polarisations of the light and directions of the field. The field's sense, which isn't given, is the one that makes r positive, and its parts' signs follow that.", "A field E changes the refractive index n by −n³rE/2."], "caution": "The crystal's structure or ground state is in some doubt; see the notes after the results.", "structure": {"cell": {"a": 8.268, "c": 6.188}, "sites": [["Sr", "3f", 0.3116, 0, 0], ["Sr", "3g", 0.646, 0, 0.5], ["As", "2e", 0, 0, 0.298], ["As", "4h", "1/3", "2/3", 0.2076]], "relaxed_in": "r²SCAN+rVV10", "starting_structure": "a calculated one from the Materials Project"}, "values": {"largest_r_pm_per_V": 0.38, "largest_n3r_pm_per_V": 5.67, "largest_n3r_over_the_permittivity_along_the_field_pm_per_V": 0.61, "of_the_largest_r": {"light_polarised": "along a", "field": "along a", "electrons_part_pm_per_V": 0.44, "ions_part_pm_per_V": -0.06, "clamped_permittivity_along_the_field": 9.34, "vibrations_that_give_most": [{"frequency_cm-1": 160, "part_pm_per_V": 0.16, "kinetic_energy": "54% on As and 46% on Sr"}, {"frequency_cm-1": 166, "part_pm_per_V": -0.15, "kinetic_energy": "51% on Sr and 49% on As"}, {"frequency_cm-1": 119, "part_pm_per_V": -0.06, "kinetic_energy": "89% on Sr and 11% on As"}]}, "r_pm_per_V": {"r11": 0.38}, "electrons_parts_pm_per_V": {"r11": 0.44}, "ions_parts_pm_per_V": {"r11": -0.06}, "refractive_indices_for_light_polarised": {"across c": 2.454, "along c": 3.168}}, "ground_state": {"method": "r²SCAN+rVV10", "program": "dft", "energy_above_hull_meV_per_atom": 0, "magnetic_order": "none"}, "notes_on_the_results": {"notes": ["The electrons' response keeps r²SCAN's own gap, which is about 0.3 eV on its k-mesh, though a mesh can miss the band edges. The cell is clamped, as above its acoustic resonances, so the part that a piezoelectric strain adds is left out.", "The product n³r is largest for about the same light and field as r.", "The ratio of n³r to the clamped permittivity along the field is largest for about the same light and field as r.", "The remaining notes are on the crystal's structure and ground state.", "In r²SCAN+rVV10, a gap as narrow as this crystal's is often half the real one, or less."]}, "run_times": {"this_property": ["r²SCAN DFPT Raman tensors and χ⁽²⁾ with their ground state (12 atoms, 36 k-points, 288-point k-mesh for the density and further k-points of its own for the field's response): 11 min on 16 vCPUs (AMD EPYC).", "r²SCAN+rVV10 finite-difference Γ-point phonons with their ground state (12 atoms, 80 k-points): 76 s on 16 vCPUs (AMD EPYC).", "r²SCAN DFPT permittivity and Born charges with their ground state (12 atoms, 80 k-points, 252-point k-mesh for the density and further k-points of its own for the field's response): 86 s on 16 vCPUs (AMD EPYC).", "Together these used 3.7 vCPU-hours."]}}